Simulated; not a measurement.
{"formula": "LaIrF6", "space_group": "P-31c", "property": "band gap", "method": {"name": "HSE06, without phonons or spin–orbit coupling, but for the values that name the coupling", "program": "dft", "known_error": "We have no test on such crystals, and in our tests on nine compounds of Pd, Pt or Ir without moments, none an oxide, fluoride or chloride, HSE06 missed the measured gap by 0.3 eV on average, either way."}, "notes": ["If this gap lies between the filled and the empty d levels of Ir, excitations within that shell can absorb light far below it.", "The change that spin–orbit coupling makes to the gap is from HSE06 made self-consistent with it."], "values": {"band_gap_eV": 4.63, "gap_type": "direct", "valence_top_at": "M", "conduction_bottom_at": "M", "least_direct_gap_eV": 4.63, "band_gap_with_spin_orbit_eV": 4.3, "gap_type_with_spin_orbit": "indirect, but nearly direct", "least_direct_gap_with_spin_orbit_eV": 4.32}, "structure": {"cell": {"a": 5.308, "c": 10.363}, "sites": [["La", "2c", "1/3", "2/3", 0.25], ["Ir", "2b", 0, 0, 0], ["F", "12i", -0.0108, 0.2949, 0.1174]], "relaxed_in": "r²SCAN", "starting_structure": "a calculated one from the Alexandria database"}, "ground_state": {"method": "r²SCAN", "program": "dft", "energy_above_hull_meV_per_atom": 92, "band_gap_eV": 3.0, "band_gap_with_spin_orbit_eV": 2.68, "magnetic_order": "none"}, "run_times": {"this_property": ["HSE06 single point with band energies, 2 runs (16 atoms): 14 s (32 k-points, bands at 1 k-point) and 28 s (48 k-points, bands at 4 k-points) on 16 vCPUs (AMD EPYC).", "HSE06+SOC single point with band energies (16 atoms, 32 k-points, bands at 1 k-point): 69 s on 32 vCPUs (AMD EPYC).", "Together these used 48 vCPU-minutes."]}}